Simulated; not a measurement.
{"formula": "CuAu4Zn4", "space_group": "I4/mmm", "property": "Bader charges", "method": {"name": "r²SCAN, with Bader's analysis of the density", "program": "our DFT code", "known_error": "In our tests on over 100 crystals, our DFT code's and VASP's mean charges of an element differed by 0.01 e in the median, and by about 0.3 e at most, in perchlorates, where our DFT code's match a calculation with all the electrons."}, "notes": ["A Bader charge is not an oxidation state: in a salt it's usually smaller, and in an alloy it also counts how the atoms share the space.", "Our own script averages the atoms' charges, and gives any maximum of the density on a bond between two like atoms of a non-metal or metalloid to those atoms.", "Electrons between the atoms, as in an electride, count as an atom's unless the density has a maximum there.", "The values leave out spin–orbit coupling."], "structure": {"cell": {"a": 8.442, "c": 3.852}, "sites": [["Cu", "2a", 0, 0, 0], ["Au", "8i", 0.3152, 0, 0], ["Zn", "8h", 0.3381, 0.3381, 0]], "relaxed_in": "r²SCAN", "starting_structure": "a calculated one from the Alexandria database"}, "values": {"mean_charges_e": {"Cu": 0.12, "Au": -0.52, "Zn": 0.49}, "mean_basin_volumes_Å3": {"Cu": 12.1, "Au": 19.4, "Zn": 11.8}}, "ground_state": {"method": "r²SCAN", "program": "our DFT code", "energy_above_hull_meV_per_atom": 39, "magnetic_order": "none"}, "run_times": {"this_property": ["Our DFT code, r²SCAN single point with Bader charges (9 atoms, 648 k-points): 22 s on 4 vCPUs (AMD EPYC)."]}}